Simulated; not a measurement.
{"title": "Co-reactant's ligand exchange, on hydroxylated β-Ga₂O₃(010), with 5.8 terminal OH and 5.8 bridging OH per nm²: first InEt₃ binds at O–H and loses Et as C₂H₆; and in this step H₂O replaces the grafted group's Et with OH, releasing C₂H₆", "sort": "co-reactant's ligand exchange", "process": "Steps of this sort occur in a co-reactant's half-cycle of atomic layer deposition. These molecules and this surface are one of many combinations that were calculated for comparison, and need not be a working process.", "equation": "O–InEt₂* + H₂O → O–InEt(OH)* + C₂H₆", "notation": "A star marks what is bound to the surface. The atoms before a grafted atom count the surface's hydrogens that its ligands have taken, and it may be bonded to more. Et is ethyl.", "surface": "hydroxylated β-Ga₂O₃(010), with 5.8 terminal OH and 5.8 bridging OH per nm², carrying the product of O–H* + InEt₃ → O–InEt₂* + C₂H₆. Its In atom is bonded to one O and two OH of the face's own", "molecules": ["InEt₃, triethylindium", "H₂O, water", "C₂H₆, ethane"], "series": [{"series": "on several surfaces: first InEt₃ binds at X–H and loses Et as C₂H₆; and in this step H₂O replaces the grafted group's Et with OH, releasing C₂H₆", "what_changes": "the surface", "here": "hydroxylated β-Ga₂O₃(010), with 5.8 terminal OH and 5.8 bridging OH per nm²"}, {"series": "on hydroxylated β-Ga₂O₃(010), with 5.8 terminal OH and 5.8 bridging OH per nm²: first MEt₃ binds at O–H and loses Et as C₂H₆; and in this step H₂O replaces the grafted group's Et with OH, releasing C₂H₆", "what_changes": "the central atom M", "here": "In"}, {"series": "on hydroxylated β-Ga₂O₃(010), with 5.8 terminal OH and 5.8 bridging OH per nm²: first InL₃ binds at O–H and loses L as HL; and in this step H₂O replaces the grafted group's L with OH, releasing HL", "what_changes": "the ligand L", "here": "Et"}], "method": {"slab": "The slab was cut from the bulk crystal, with 6 planes, of which the lowest 2 are held. Water was split on it, at places that were sought with the learned potential PET-MAD and ranked in r²SCAN+rVV10. Its back has the same ending, which is held too. The cell has r²SCAN+rVV10's own lattice constants. For this record DFT relaxed all but the 64 held atoms of the slab's 182 (Ga₄₈InC₄H₄₁O₈₈), in a periodic cell of 11.59 by 12.21 Å at 104° (1.37 nm²) that is 27.5 Å high.", "dft": "Plane-wave PAW DFT in our DFT code, with a cutoff of 540 eV (around which the plane waves fade out), the Γ point alone, Gaussian smearing of 0.01 eV and a dipole correction. Each gas is one molecule in a box, at the same cutoff. Structures were converged on r²SCAN+rVV10's own forces, to 0.03 eV/Å unless a doubt says otherwise, by our optimiser, in which a learned potential only chooses the next point. Each energy is then a single point with a search for lower electronic states, magnetic ones included. The values in HSE06-D3(BJ), rev-vdW-DF2, RPBE and ωB97M-V are such single points on r²SCAN+rVV10's structures, and not those methods' own minima or saddles. RPBE has no dispersion term, so can put a state that dispersion binds, as it does a large adsorbed molecule, far too high.", "search": "Paths were searched with the potential PET-MAD (PET-MAD-S 1.6, learned from r²SCAN without spin), with D3(BJ) added. From 7 choices of reacting atoms it relaxed 284 poses with the bonds half made, tried to climb from 35 of them to saddles, and drove the bonds from 20 other starts, and found 28 paths, repeats included. The choices were of these sorts: at the grafted In, with the molecule's hydrogen going straight to the Et; at the grafted In, with the molecule's proton passed on by an OH bonded to two Ga; at the grafted In, with the molecule's proton passed on by an OH bonded to one Ga; at the grafted In, with the molecule's proton passed on by an OH bonded to one Ga and one In. A second learned potential made 166 further searches for saddles and relaxed 200 poses of the adsorbed gas. The path that is given began as the second potential's proposal. 7 of the lowest paths were then tried in DFT. The record gives one that runs downhill from the gas if there is one, and otherwise the lowest, preferring those without side reactions. Each saddle has a negative curvature in DFT, and was followed down on both sides. A lower path, or another reaction altogether, may exist. Any barrier between the gas and the path's start wasn't searched for in DFT.", "zero_point_terms": "They are harmonic, from the vibrations of 20 atoms at and around the reacting bonds, with all the others held. Each is for r²SCAN+rVV10's own states, and needn't suit a method whose value is between others.", "warnings": "The optimiser's points go through the program's interface for dynamics, which can warn of a trajectory's energy whenever the search jumps to an unrelated structure. A real change of electronic state at a given structure shows against its single point, and is then listed as a doubt."}, "known_errors": ["This sort of step missed our check against measurements. Against 4 measured apparent activation energies, of silanes with silica's OH and of water with Al–CH₃, with zero-point terms added, r²SCAN+rVV10 was off by 0.27 eV on average (31% of their mean size), and too low in 2. On the same structures the error was 0.26 eV (30%) in HSE06-D3(BJ), 0.28 eV (33%) in rev-vdW-DF2, 0.48 eV (56%) in RPBE. Of 5 differences over 0.3 eV between those cases, r²SCAN+rVV10 had the right sign in 3, and was off by 0.45 eV (55%) on average. One reference was measured in supercritical CO₂, and one is our slope through two measured rates. No barrier of a metal precursor, or on a nitride, was checked. As a rough test of energies, one molecule's ligand exchanges in r²SCAN+rVV10 released this share of a whole cycle's measured heat, which includes the film's condensation: 72% for Al₂O₃.", "In 97 random steps of this kind, searched with one potential, a second search with twice the tries found a path more than 0.1 eV lower, or one with no barrier, in 16, where barriers averaged 0.9 eV. Three slower ones hadn't ended, and neither search can find a mechanism that wasn't among its routes.", "On our structures, mostly of non-metals, VASP's single points repeated 133 of r²SCAN+rVV10's barriers to 0.008 eV on average (1% of their mean size), and 159 reaction energies to 0.012 eV (1%). A finer k-mesh moved such values by under 0.01 eV on average (under 1%), and by 0.17 eV at most.", "Energies are electronic ones, extrapolated to no smearing, with no zero-point, thermal or entropy terms and no spin–orbit coupling. They hold for this slab and coverage, and the slab's size wasn't varied for this case."], "doubts": ["Some of these results are doubtful; see the notes after them."], "reacting_bonds": {"site_and_mechanism": "at the grafted In, with the molecule's proton passed on by an OH bonded to one Ga and one In", "bonds_to_form": ["In168–O183", "H184–O154", "H160–C177"], "bonds_to_break": ["O183–H184", "O154–H160", "In168–C177"]}, "outcome": "One saddle was found on the path.", "values": [{"quantity": "barrier, for a later part of the step", "definition": "The energy of the saddle less that of the adsorbed complex. The path itself starts 0.47 eV above the latter, and no barrier between those two was calculated.", "eV": {"r²SCAN+rVV10": 0.91, "HSE06-D3(BJ)": 1.09, "rev-vdW-DF2": 1.0, "RPBE": 0.92, "ωB97M-V": 1.05}, "agreement": "The slab's 4 methods with dispersion span 0.18 eV, or 20% of r²SCAN+rVV10's value.", "zero_point_term_to_add_eV": {"r²SCAN+rVV10": -0.14}}, {"quantity": "saddle's energy from the gas, for a later part of the step", "definition": "The energy of the saddle less that of the reactants apart. It's negative where the saddle lies below the gas's level.", "eV": {"r²SCAN+rVV10": 0.09, "HSE06-D3(BJ)": 0.3, "rev-vdW-DF2": 0.26, "RPBE": 0.71, "ωB97M-V": 0.32}, "agreement": "The slab's 4 methods with dispersion agree on the sign, and span 0.23 eV. RPBE, without dispersion, has the same sign as r²SCAN+rVV10.", "zero_point_term_to_add_eV": {"r²SCAN+rVV10": 0.0}}, {"quantity": "reverse barrier, for a part of the step", "definition": "The energy of the saddle less that of the path's end.", "eV": {"r²SCAN+rVV10": 1.47, "HSE06-D3(BJ)": 1.53, "rev-vdW-DF2": 1.47, "RPBE": 1.77, "ωB97M-V": 1.6}, "agreement": "The slab's 4 methods with dispersion span 0.13 eV, or 9% of r²SCAN+rVV10's value.", "zero_point_term_to_add_eV": {"r²SCAN+rVV10": -0.12}}, {"quantity": "adsorption energy", "definition": "The energy of the adsorbed complex less that of the reactants apart. It's negative where the gas binds, before it reacts. Only places near the reacting sites were searched.", "eV": {"r²SCAN+rVV10": -0.82, "HSE06-D3(BJ)": -0.78, "rev-vdW-DF2": -0.73, "RPBE": -0.21, "ωB97M-V": -0.73}, "agreement": "The slab's 4 methods with dispersion agree on the sign, and span 0.09 eV, or 11% of r²SCAN+rVV10's value. RPBE, without dispersion, has the same sign as r²SCAN+rVV10.", "zero_point_term_to_add_eV": {"r²SCAN+rVV10": 0.14}}, {"quantity": "reaction energy", "definition": "The energy of the products apart less that of the reactants apart. It's negative where the step releases energy. The surface after was relaxed from this path's end, and may not be in its lowest form.", "eV": {"r²SCAN+rVV10": -1.04, "HSE06-D3(BJ)": -0.89, "rev-vdW-DF2": -0.94, "RPBE": -1.26, "ωB97M-V": -0.93}, "agreement": "The slab's 4 methods with dispersion agree on the sign, and span 0.15 eV, or 14% of r²SCAN+rVV10's value. RPBE, without dispersion, has the same sign as r²SCAN+rVV10.", "zero_point_term_to_add_eV": {"r²SCAN+rVV10": 0.09}}, {"quantity": "reaction energy to the lowest product found", "definition": "The same equation's energy, to the lowest product of a separate search over sites and conformers, which a learned potential proposed and DFT relaxed. No path to that product was calculated. This case's series take this value. Its route or site, before it relaxed: at the grafted In, with the molecule's hydrogen going straight to the Et. In it In168 is bonded to O135, C177, O183, O152 and O154; O183 is bonded to H185, Ga126 and In168.", "eV": {"r²SCAN+rVV10": -1.83, "HSE06-D3(BJ)": -1.67, "rev-vdW-DF2": -1.65, "RPBE": -1.99, "ωB97M-V": -1.72}, "agreement": "The slab's 4 methods with dispersion agree on the sign, and span 0.18 eV, or 10% of r²SCAN+rVV10's value. RPBE, without dispersion, has the same sign as r²SCAN+rVV10."}, {"quantity": "reaction energy before anything leaves", "definition": "The energy of the path's end less that of the reactants apart.", "eV": {"r²SCAN+rVV10": -1.37, "HSE06-D3(BJ)": -1.22, "rev-vdW-DF2": -1.2, "RPBE": -1.05, "ωB97M-V": -1.28}, "agreement": "The slab's 4 methods with dispersion agree on the sign, and span 0.17 eV, or 12% of r²SCAN+rVV10's value. RPBE, without dispersion, has the same sign as r²SCAN+rVV10.", "zero_point_term_to_add_eV": {"r²SCAN+rVV10": 0.13}}, {"quantity": "desorption energy of what leaves", "definition": "The energy of the products apart less that of the path's end. It includes the surface's relaxation afterwards, and no barrier to it was searched for.", "eV": {"r²SCAN+rVV10": 0.34, "HSE06-D3(BJ)": 0.33, "rev-vdW-DF2": 0.26, "RPBE": -0.2, "ωB97M-V": 0.34}, "agreement": "The slab's 4 methods with dispersion agree on the sign, and span 0.08 eV, or 24% of r²SCAN+rVV10's value. RPBE, without dispersion, has the opposite sign to r²SCAN+rVV10.", "zero_point_term_to_add_eV": {"r²SCAN+rVV10": -0.04}}], "notes": ["No rate is given, since the barrier or the vibrations that were calculated don't support one."], "states": {"about": "All of these are r²SCAN+rVV10's, unless a key names another method. An atom's number is its place in the cell, and a bonded neighbour is any atom within about 1.3 times the sum of the covalent radii, which at a saddle can be a mere contact. Energies count from the surface before the step, with any arriving gas far away. An imaginary wavenumber is from DFT's curvature along a direction that the optimiser's model gave, so its size is a lower limit. Stiff vibrations are the harmonic ones above 1300 cm⁻¹, of the atoms around the reacting bonds alone. A slab's gap and edges are those of the whole thin slab at its k-points, surface states and underside included, so they aren't the material's own. Where a molecule has no bound empty level, its LUMO is a state of its box. The dipole is the whole cell's, and is positive where its positive end is on top.", "in_order": [{"state": "the surface before the step", "is": "a minimum", "lengths_Å": {"H160–C177": 3.22, "O154–H160": 0.96, "In168–C177": 2.17}, "bonded_neighbours_Å": {"O154": "H160 0.96, Ga127 1.87, In168 2.33", "H160": "O154 0.96", "In168": "C177 2.17, C170 2.18, O135 2.23, O152 2.33, O154 2.33", "C177": "H181 1.09, H182 1.09, C176 1.53, In168 2.17"}, "bader_charges_e": {"O154": -1.25, "H160": 0.57, "In168": 1.52, "C177": -0.29}, "gap_eV": {"r²SCAN+rVV10": 2.18, "HSE06-D3(BJ)": 3.05}, "band_edges_from_the_vacuum_eV": {"r²SCAN+rVV10": {"highest_filled": -5.6, "lowest_empty": -3.42}, "HSE06-D3(BJ)": {"highest_filled": -6.12, "lowest_empty": -3.07}}, "dipole_e_Å": -0.03}, {"state": "the arriving gas", "is": "a molecule of H₂O", "lengths_Å": {"O183–H184": 0.96}, "stiff_vibrations_per_cm": [1642, 3811, 3913], "bonded_neighbours_Å": {"O183": "H184 0.96, H185 0.96", "H184": "O183 0.96"}, "bader_charges_e": {"O183": -1.13, "H184": 0.57}, "homo_lumo_gap_eV": {"r²SCAN+rVV10": 7.22, "HSE06-D3(BJ)": 7.97}}, {"state": "the adsorbed complex", "is": "a minimum off the path, the lowest that was found with the gas whole, which may lie at another site", "energy_eV": -0.82, "lengths_Å": {"O183–H184": 0.98, "O183–H149": 1.47, "H185–O155": 1.64}, "bonded_neighbours_Å": {"H149": "O138 1.04", "O155": "H161 0.96, Ga128 1.84", "O183": "H184 0.98, H185 0.99", "H184": "O183 0.98", "H185": "O183 0.99"}, "bader_charges_e": {"H149": 0.65, "O155": -1.23, "O183": -1.26, "H184": 0.62, "H185": 0.64, "sum over the atoms from the gas": 0.01}, "gap_eV": {"r²SCAN+rVV10": 2.29, "HSE06-D3(BJ)": 3.16}, "dipole_e_Å": -0.07}, {"state": "the path's start", "is": "a minimum", "energy_eV": -0.35, "lengths_Å": {"In168–O183": 2.52, "H184–O154": 0.97, "H160–C177": 1.99, "O183–H184": 3.12, "O154–H160": 0.98, "In168–C177": 2.22}, "other_bonds_since_the_reactants": "Ga127–O183 formed, and O154–In168 parted"}, {"state": "the saddle", "is": "a saddle", "energy_eV": 0.09, "lengths_Å": {"In168–O183": 2.37, "H184–O154": 0.97, "H160–C177": 1.37, "O183–H184": 2.99, "O154–H160": 1.28, "In168–C177": 2.39}, "angles_deg": {"H184–O183–In168": 86, "C177–In168–O183": 96, "O183–H184–O154": 68, "H160–O154–H184": 103, "O154–H160–C177": 160, "In168–C177–H160": 65}, "imaginary_wavenumber_per_cm": 1051, "bonded_neighbours_Å": {"O154": "H184 0.97, Ga127 1.96", "H160": "C177 1.37, In168 2.20", "In168": "O135 2.08, O152 2.24, O183 2.37, C170 2.17, C177 2.39, H160 2.20", "C177": "H182 1.10, H181 1.10, H160 1.37, C176 1.53, In168 2.39", "O183": "H185 0.96, Ga127 2.04, In168 2.37", "H184": "O154 0.97"}, "bader_charges_e": {"O154": -1.2, "H160": 0.42, "In168": 1.63, "C177": -0.37, "O183": -1.26, "H184": 0.56}, "gap_eV": {"r²SCAN+rVV10": 3.15, "HSE06-D3(BJ)": 4.13}, "dipole_e_Å": 0.3, "other_bonds_since_the_reactants": "Ga127–O183 formed, and O154–In168 parted"}, {"state": "the path's end", "is": "a minimum", "energy_eV": -1.37, "lengths_Å": {"In168–O183": 2.5, "H184–O154": 0.96, "H160–C177": 1.09, "O183–H184": 2.84, "O154–H160": 2.53, "In168–C177": 3.61}, "bonded_neighbours_Å": {"O154": "H184 0.96, Ga127 2.01, In168 2.14", "H160": "C177 1.09", "In168": "O135 2.07, O154 2.14, O152 2.22, O183 2.50, C170 2.15", "C177": "H182 1.09, H160 1.09, H181 1.10, C176 1.52", "O183": "H185 0.96, Ga127 2.01, In168 2.50", "H184": "O154 0.96"}, "bader_charges_e": {"O154": -1.22, "H160": 0.01, "In168": 1.68, "C177": 0.04, "O183": -1.27, "H184": 0.56}, "gap_eV": {"r²SCAN+rVV10": 3.46, "HSE06-D3(BJ)": 4.57}, "dipole_e_Å": 0.31, "other_bonds_since_the_reactants": "Ga127–O183 formed"}, {"state": "the surface after the step", "is": "a minimum", "lengths_Å": {"In168–O183": 2.49, "H184–O154": 0.96, "O183–H184": 2.83}, "stiff_vibrations_per_cm": [1457, 3039, 3087, 3804, 3810, 3811], "bonded_neighbours_Å": {"O154": "H184 0.96, Ga127 2.02, In168 2.13", "In168": "O135 2.06, O154 2.13, O152 2.23, O183 2.49, C170 2.15", "O183": "H185 0.96, Ga127 2.01, In168 2.49", "H184": "O154 0.96"}, "bader_charges_e": {"O154": -1.22, "In168": 1.68, "O183": -1.27, "H184": 0.56}, "gap_eV": {"r²SCAN+rVV10": 3.46, "HSE06-D3(BJ)": 4.58}, "band_edges_from_the_vacuum_eV": {"r²SCAN+rVV10": {"highest_filled": -6.46, "lowest_empty": -3.0}, "HSE06-D3(BJ)": {"highest_filled": -7.22, "lowest_empty": -2.63}}, "dipole_e_Å": 0.31, "other_bonds_since_the_reactants": "Ga127–O183 formed"}, {"state": "the leaving gas", "is": "a molecule of C₂H₆", "lengths_Å": {"H160–C177": 1.09}, "bonded_neighbours_Å": {"H160": "C177 1.09", "C177": "H182 1.09, H181 1.09, H160 1.09, C176 1.52"}, "bader_charges_e": {"H160": -0.02, "C177": 0.06}, "homo_lumo_gap_eV": {"r²SCAN+rVV10": 8.37, "HSE06-D3(BJ)": 8.77}}]}, "structures": {"about": "Positions in Å of the reacting groups and the atoms that hold them, with the vacuum along +z. The slab is periodic in its plane, so two bonded atoms may be printed a cell apart. The minima and saddles are r²SCAN+rVV10's.", "the path's start": "Ga127 5.76 7.79 15.65; O135 5.56 5.87 15.72; O152 3.96 3.98 17.22; O154 4.30 8.15 17.15; H160 4.38 7.50 17.87; In168 5.70 5.31 17.78; C170 7.21 3.84 18.33; C176 3.08 6.17 19.47; C177 4.61 6.29 19.44; H178 2.77 5.13 19.34; H179 2.67 6.52 20.43; H180 2.59 6.74 18.68; H181 5.03 5.72 20.27; H182 4.94 7.32 19.64; O183 7.03 7.34 17.08; H184 4.45 9.02 17.57; H185 7.50 8.06 17.53", "the saddle": "Ga127 5.69 7.81 15.67; O135 5.58 5.87 15.64; O152 3.98 4.02 17.21; O154 4.35 7.96 17.10; H160 4.46 7.06 18.01; In168 5.76 5.32 17.64; C170 7.13 3.91 18.54; C176 2.78 6.37 19.21; C177 4.31 6.40 19.20; H178 2.41 5.50 18.66; H179 2.38 6.33 20.23; H180 2.36 7.25 18.72; H181 4.66 5.50 19.73; H182 4.71 7.23 19.80; O183 7.03 7.25 17.11; H184 4.50 8.78 17.58; H185 7.45 7.91 17.66", "the path's end": "Ga127 5.74 7.82 15.64; O135 5.66 5.86 15.65; O152 3.86 4.16 17.23; O154 4.44 7.63 17.17; H160 2.48 6.72 18.47; In168 5.33 5.76 17.68; C170 6.20 4.95 19.48; C176 0.99 5.24 19.03; C177 2.16 6.16 19.35; H178 1.27 4.52 18.26; H179 0.66 4.69 19.91; H180 0.15 5.83 18.65; H181 3.02 5.59 19.73; H182 1.89 6.89 20.12; O183 7.13 7.36 17.02; H184 4.58 8.33 17.82; H185 7.66 8.07 17.41"}, "notes_on_the_results": {"doubts": ["The path's start lies 0.47 eV above the adsorbed complex. No path up to it was converged, so a higher saddle may lie there. Or a much easier way may start from that complex.", "At the path's start O183–H184 parted already. No saddle was located for that, and one may lie higher.", "Another proposed path, which might be lower, came to nothing in DFT. The path has a hump, at which no saddle was found."]}, "run_times": ["search for the lowest product with the learned potential PET-MAD and D3(BJ), 2 runs (185 to 190 atoms): 533 to 737 s each on 16 vCPUs (AMD EPYC, Intel Xeon).", "first guesses at the step's saddles with the learned potential PET-MAD and D3(BJ), 2 runs (185 to 190 atoms): 547 to 786 s each on 16 vCPUs (AMD EPYC, Intel Xeon).", "relaxations with a learned potential, and not DFT, 3 runs (177 to 185 atoms): 34 to 70 s each on one shared H100.", "checks of the proposed structures with the learned potential PET-MAD and D3(BJ), 3 runs (185 to 190 atoms): 58 to 456 s each on 8 vCPUs (AMD EPYC, Intel Xeon).", "r²SCAN+rVV10 relaxation in our DFT code, with the learned potential PET-MAD choosing the steps, 17 runs (168 to 185 atoms): 39 to 357 s each on 16 vCPUs (AMD EPYC, Intel Xeon).", "r²SCAN+rVV10 single point in our DFT code, with a search for lower electronic states, 20 runs (168 to 185 atoms): 55 to 263 s each on 16 vCPUs (AMD EPYC, AMD EPYC 9755, Intel Xeon, Intel Xeon 6975P-C, Intel Xeon Platinum 8124M, Intel Xeon Platinum 8375C).", "r²SCAN+rVV10 relaxation of a molecule in our DFT code, with the learned potential PET-MAD choosing the steps, 4 runs (3 to 22 atoms): 12 to 57 s each on 8 vCPUs (AMD EPYC, Intel Xeon).", "r²SCAN+rVV10 single point of a molecule in our DFT code, with a search for lower electronic states, 4 runs (3 to 22 atoms): 15 to 65 s each on 8 vCPUs (AMD EPYC, Intel Xeon).", "search for the step's paths with the learned potential PET-MAD and D3(BJ) (185 atoms): 11,637 s on 16 vCPUs (AMD EPYC).", "searches for saddles and their ends with a learned potential, and not DFT, 3 runs (185 atoms): 25 to 414 s each on one shared H100.", "turning groups about their bonds, with no energies: 5 s on 4 vCPUs (AMD EPYC).", "r²SCAN+rVV10 search for saddles and their ends in our DFT code, with the learned potential PET-MAD choosing the steps (185 atoms): 5,839 s on 16 vCPUs (AMD EPYC).", "rev-vdW-DF2 single point in our DFT code, with a search for lower electronic states, 2 runs (177 to 182 atoms): 76 to 124 s each on 16 vCPUs (AMD EPYC, Intel Xeon).", "RPBE single point in our DFT code, with a search for lower electronic states, 2 runs (177 to 182 atoms): 51 to 56 s each on 16 vCPUs (AMD EPYC).", "HSE06-D3(BJ) single point in our DFT code, with a search for lower electronic states (177 atoms): 833 s on 16 vCPUs (Intel Xeon).", "ωB97M-V single point in our DFT code, with a search for lower electronic states (177 atoms): 1,649 s on 16 vCPUs (AMD EPYC).", "rev-vdW-DF2 single point of a molecule in our DFT code, with a search for lower electronic states, 2 runs (3 to 8 atoms): 11 to 37 s each on 8 vCPUs (AMD EPYC, Intel Xeon).", "RPBE single point of a molecule in our DFT code, with a search for lower electronic states, 2 runs (3 to 8 atoms): 6 to 13 s each on 8 vCPUs (AMD EPYC).", "HSE06-D3(BJ) single point of a molecule in our DFT code, with a search for lower electronic states, 2 runs (3 to 8 atoms): 12 to 23 s each on 8 vCPUs (AMD EPYC).", "ωB97M-V single point of a molecule in our DFT code, with a search for lower electronic states, 2 runs (3 to 8 atoms): 34 to 54 s each on 8 vCPUs (AMD EPYC).", "HSE06-D3(BJ) single point in our DFT code, with a search for lower electronic states (182 atoms): 22 s on one H100.", "ωB97M-V single point in our DFT code, with a search for lower electronic states (182 atoms): 40 s on one H100.", "rev-vdW-DF2 single points on 4 structures in our DFT code, with a search for lower electronic states (185 atoms): 212 s on 16 vCPUs (AMD EPYC).", "RPBE single points on 4 structures in our DFT code, with a search for lower electronic states (185 atoms): 404 s on 16 vCPUs (Intel Xeon).", "HSE06-D3(BJ) single points on 4 structures in our DFT code, with a search for lower electronic states (185 atoms): 1,407 s on 16 vCPUs (AMD EPYC).", "ωB97M-V single points on 4 structures in our DFT code, with a search for lower electronic states (185 atoms): 146 s on one H100.", "r²SCAN+rVV10 force constants by finite differences in our DFT code, 5 runs (177 to 185 atoms): 1,338 to 3,484 s each on 16 vCPUs (AMD EPYC, Intel Xeon).", "r²SCAN+rVV10 force constants by finite differences in our DFT code, 2 runs (3 to 8 atoms): 35 to 136 s each on 8 vCPUs (AMD EPYC)."]}